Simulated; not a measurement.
{"material": "amorphous SiO₂/largely crystalline HfO₂ with an oxide layer of 50% Pb and 50% Sr", "family": "dipole layers between amorphous silica and largely crystalline hafnia", "design": {"dopant": "Sr", "codopant": "Pb", "share": 50}, "added_cations_1e14_per_cm2": {"Pb": 3.63, "Sr": 3.63}, "method": "Learned potentials made this structure. NEP89 quenched the two films, and PET-MAD relaxed them, and then, with every mass set to 25 u, melted the middle of the stack at 5000 K, held it at 3200 K for 4.5 ps, cooled it to 1400 K in 9 ps and then to 100 K, and relaxed it. r²SCAN in our DFT code at 500 eV (PAW, Γ point, dipole correction) then relaxed it for up to 12 steps, towards 0.12 eV/Å. Atoms tagged 0 stayed where the potentials put them, and those tagged 2 moved as one body. The undoped stacks' and crystalline oxides' values were calculated beforehand in our DFT code, with the same PAW files. A threshold shift is the vacuum step of a blank, which is the same stack with a layer of HfO₂, less this stack's.", "check_against_measurements": {"summary": "This method missed its check against measured shifts twice. At first, against the stack with no layer, only three of La, Al, Y, Mg and Sc had the right sign, where four were asked. The blank was brought in after that, and Ti, Ta, Sr and three lanthanides were tried, the last with Y standing in for them in the melt. Differences between layers were then 0.32 V off (root mean square), where 0.25 was allowed and predicting no change gives 0.44. Against the blank, ten of the 11 shifts were too negative, and two of the three measured as positive weren't reproduced. The most negative shift was about twice the largest reported for it, and for the four new elements with negative measured shifts, differences were no better than predicting none. So the check supports a large change's direction, and not its size. Most measured doses are unknown, and two values are inferred from abstracts. The other elements, and the gap, thickness and energy, are unchecked.", "properties": {"threshold shift": {"bar": "missed, with differences between layers 0.32 V off, where 0.25 was allowed and predicting no change gives 0.44, and two of three measured positive shifts not reproduced", "least_change_taken_as_resolved": "0.75 V"}}}, "limits": "There is no silicon channel, gate metal or fixed charge, and the layer was put at the interface by hand. The potentials have no explicit long-range electrostatics. PET-MAD's energies favour large dipoles more than r²SCAN's do, so it probably exaggerates differences between layers. The slab's free faces can set its gap. The melt's height is fixed by an assumed volume for each oxide, which the added thickness mostly repeats.", "zero_of_the_shifts": "The blank only adds HfO₂ to HfO₂, which should shift nothing, yet its vacuum step lies 0.26 ± 0.05 V from that of the stack with no layer, for an unknown cause. So the zero of these shifts is unsure by about that much, and those from the blank were mostly more negative than the measured ones.", "cells": 126, "threshold_shift_V": {"mean": -1.064, "standard_error": 0.081}, "added_thickness_angstrom": {"mean": 2.769, "standard_error": 0.028}, "slab_gap_r2SCAN_plus_HSE06_opening_eV": {"mean": 4.157, "standard_error": 0.09}, "energy_per_cation_from_crystalline_oxide_eV": {"mean": -0.796, "standard_error": 0.031}, "single_cells_shifts_V": [0.14, -0.7, -0.16, -1.12, -1.2, -0.3, -1.9, -1.6, -1.65, -2.65, 0.01, 0.1, -0.46, -0.76, 0.07, -1.53, -2.17, -2.48, 0.67, -0.81, -1.1, -1.9, -1.37, -0.48, -0.2, 0.85, -2.77, -1.53, -1.31, -0.73, -0.72, -1.44, -1.46, -0.29, -0.62, -1.16, -1.6, -1.16, -0.67, -0.88, -0.97, 0.13, -1.73, -1.91, -2.17, 0.22, -0.68, 0.75, -1.38, -0.35, -0.31, -0.71, -1.41, -0.38, 0.67, 0.26, -1.9, -1.92, -0.09, -3.33, -2.79, -0.65, -2.84, 0.08, -1.05, -0.76, -1.11, -2.33, -0.29, -1.33, -1.43, -1.24, -0.11, -2.23, -0.15, -0.61, -1.1, -1.38, -1.99, -1.71, -0.83, 0.03, -0.65, -1.86, -1.35, -1.01, 0.97, -0.52, -2.95, -0.66, -3.4, -0.85, -0.68, -1.81, -0.85, -1.19, -1.26, -1.73, -1.97, -2.74, -1.45, -0.24, -1.25, -1.39, -1.03, -0.21, -1.2, -2.1, -0.31, -1.85, -0.52, -2.76, -2.27, -2.8, -0.99, -0.18, -1.56, -0.31, -0.98, -0.18, 0.46, -0.22, -1.22, -1.09, -1.08, -0.81], "report": "Means over 126 cells, each ± its standard error. Learned potentials melted, quenched and relaxed them, and r²SCAN relaxed their middles further.\nLeft out: 2 because the gap was under 0.2 eV.\nThreshold shift from the blank: −1.06 ± 0.08 V. Single cells scatter by 0.91 V, with quartiles of −1.60, −1.06 and −0.36 V.\nThat is a dipole of −0.39 ± 0.03 D for each added cation, counted positive where the hafnia's side is positive.\nFrom the stack with no layer, the shift would be −0.79 ± 0.08 V. The check against measurements didn't settle which zero is better.\nFormal ionic charges on the same atoms, with no electronic screening, would give −3.13 ± 0.37 V from the blank.\nIn 4 of the cells, HSE06 at fixed atoms moves the shift by −0.00 ± 0.01 V. That isn't included.\nNo measured shift was compared for Pb.\nMeasured with Sr alone, in other stacks: the most negative of five caps of unknown dose (Kirsch et al., Applied Physics Letters, 2008), whose shifts were 0.25 to 0.6 V in size (Sivasubramani et al., VLSI Symposium 2007).\nPb: effective coordination number 3.4, with Pb–O bonds of 2.34 Å. Of its oxygens, 50% also bind Si and 55% Hf. Its depths have a standard deviation of 1.9 Å.\nSr: effective coordination number 5.1, with Sr–O bonds of 2.52 Å. Of its oxygens, 49% also bind Si and 58% Hf. Its depths have a standard deviation of 2.2 Å.\nAgainst the stack with no layer, Si–O–Si bridges change by −1.1 ± 0.2 a cell, and oxygens on just one Si by +2.3 ± 0.4. Against the blank, whose HfO₂ itself opens about two bridges, they change by +1.0 ± 0.2 and −1.9 ± 0.4.\nThickness added to the stack with no layer: +2.77 ± 0.03 Å. The melt was held 2.82 Å taller, by an assumed 38.9 Å³ for each added cation with its oxygen, so this thickness mostly repeats an input.\nGap of the whole slab: 4.16 ± 0.09 eV, against 5.09 in the blank. It is r²SCAN's mean of 3.33 eV, plus the 0.82 eV that HSE06 adds in 4 of the cells.\nIn r²SCAN the highest filled state lies 83% on O, 13% on Pb, with 19% in the two unmelted outer layers. In r²SCAN the lowest empty state lies 43% on O, 39% on Pb, 10% on Hf, with 17% in the two unmelted outer layers. A state's shares are as our DFT code divides it among the atoms, and another division would give other shares.\nEnergy to take in a cation from PbO (space group 129, relaxed in r²SCAN in VASP) and SrO (space group 225, relaxed in r²SCAN in VASP): −0.80 ± 0.03 eV. It includes what the fast quench leaves in the glass.\nr²SCAN's root mean square force on the melted atoms was 0.24 eV/Å before it relaxed them. The largest force left in a cell has a median of 0.10 eV/Å, and is at most 1.19.", "run_times": ["melt and quench of 2 cells with the learned potential PET-MAD, 64 runs (160 atoms): 3,573 to 6,079 s each on 4 vCPUs (AMD EPYC, Intel Xeon).", "r²SCAN relaxation in our DFT code, 128 runs (160 atoms): 104 to 586 s each on 16 vCPUs (AMD EPYC, Intel Xeon).", "HSE06 single point in our DFT code, 4 runs (160 atoms): 405 to 635 s each on 16 vCPUs (AMD EPYC)."]}